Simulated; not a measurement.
{"formula": "Tl6SI4", "space_group": "P4/mnc", "property": "the gap and the moments in HISS, a hybrid with two range separations", "method": {"name": "a middle-range hybrid, starting from the crystal as relaxed in r²SCAN+rVV10", "program": "dft", "run_in": "HISS", "in_general": "HISS has exact exchange only at middle range (Lucero et al., 2012). Spin–orbit coupling and zero-point motion are left out. Allowing for those, in our tests it usually beat HSE06 in main-group semiconductors above 1.5 eV (tetrahedral ones mostly within 0.3), copper and silver halides, and wide-gap ionic crystals, though there it stays too narrow. Narrower gaps were too wide, and transition-metal oxides' by up to 3 eV. The DFT code gives the levels and the moments, and our own scripts find the band edges among them.", "caveats": ["Spin–orbit coupling, which is left out, may narrow this gap. In our tests on 202 insulators with thallium, pooled over methods from PBE and r²SCAN to hybrids and G₀W₀, it took 0.15 eV off the gap in the median, and up to 1.0.", "The authors of HISS fitted its three parameters partly to the band gaps of a small set of solids, and this crystal may have been among them."]}, "notes": ["The DFT code calculated the crystal as relaxed in r²SCAN+rVV10, with no atom moved, in HISS, which has exact exchange only at middle range, on PBE: at most 36%, where two electrons are 0.8 Å apart, and none where they meet or are far apart."], "values": {"band_gap_by_HISS_in_eV": 2.14, "excess_of_the_least_direct_gap_over_the_band_gap_by_HISS_in_eV": 0}, "structure": {"cell": {"a": 9.123, "c": 9.635}, "sites": [["Tl", "4e", 0, 0, 0.2999], ["Tl", "8h", 0.1086, 0.3106, 0], ["S", "2a", 0, 0, 0], ["I", "8g", 0.1623, 0.6623, 0.25]], "relaxed_in": "r²SCAN+rVV10", "starting_structure": "a measured one from the Crystallography Open Database"}, "notes_on_the_results": {"notes": ["Band gap (HISS): 2.14 eV, direct, at Γ. Spin–orbit coupling, which is left out, may narrow this gap. In our tests on 202 insulators with thallium, pooled over methods from PBE and r²SCAN to hybrids and G₀W₀, it took 0.15 eV off the gap in the median, and up to 1.0. r²SCAN+rVV10's own gap is 1.75 eV, and direct."]}, "run_times": {"this_calculation": ["HISS single point with band energies (22 atoms, 3×3×3 k-mesh, bands at 2 k-points): 6.4 min on 32 vCPUs (AMD EPYC)."]}}